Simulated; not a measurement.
{"formula": "Ca2Rh5Ge4", "space_group": "Fmmm", "property": "relaxed structure and formation energy", "method": {"name": "r²SCAN", "program": "dft", "known_error": "On alloys and other crystals with few anions or none in our tests, it missed measured formation enthalpies by 0.05 eV per atom and volumes by 1.5% on average. Its competing phases and elements may have used any of our builds. Put on one zero, their energies agreed within 0.13 meV per atom in nine of ten, but about one magnetic run in fifty ended in another state."}, "notes": ["A learned potential took the relaxation's first steps, and DFT finished it. No distortion of lower symmetry was looked for, except any that an order of spins or orbitals brings, so the crystal may be unstable against one.", "The hull is built from a list of measured and predicted phases of these elements, in the same method. Most of those were relaxed by a learned potential and then loosely by DFT, which in a few left the potential's cell as it was.", "In our tests the cohesive energies of 22 transition metals missed by 0.4 eV per atom on average, and a compound carries its elements' errors in proportion.", "The states at the Fermi level are averaged over about 0.1 eV.", "A label such as Rh1 counts that element's sites, in the structure's order.", "The formation energy is relative to fcc Ca, fcc Rh and diamond Ge.", "Our list of phases has no other structure of this formula, so none was compared."], "structure": {"cell": {"a": 5.694, "b": 9.779, "c": 14.312}, "sites": [["Ca", "8i", 0, 0, 0.3751], ["Rh", "4a", 0, 0, 0], ["Rh", "8e", 0.25, 0.25, 0], ["Rh", "8f", 0.25, 0.25, 0.25], ["Ge", "16m", 0, 0.1593, 0.1294]], "relaxed_in": "r²SCAN", "before_relaxation": {"source": "a calculated one from the Alexandria database", "space_group": "Fmmm", "cell": {"a": 5.749, "b": 9.831, "c": 14.457}, "sites": [["Ca", "8i", 0, 0, 0.3761], ["Rh", "4a", 0, 0, 0], ["Rh", "8e", 0.25, 0.25, 0], ["Rh", "8f", 0.25, 0.25, 0.25], ["Ge", "16m", 0, 0.1587, 0.1297]]}}, "values": {"formation_energy_eV_per_atom": -0.75, "energy_above_hull_meV_per_atom": 64, "cohesive_energy_eV_per_atom": 5.01, "band_gap_eV": 0.0, "states_at_fermi_level_per_eV_per_atom": 0.45, "unenhanced_sommerfeld_coefficient_mJ_per_K2_per_mol_of_atoms": 1.06, "density_g_per_cm3": 7.38, "volume_Å3_per_atom": 18.11, "magnetic_order": "none", "dimensions_of_bonding": 3, "is_polar": false, "nearest_neighbours_Å": {"Rh–Ge": 2.41, "Ca–Ge": 3.25}, "neighbours": {"Ca": "8 Ge (4 at 3.25, 2 at 3.33 and 2 at 3.85 Å), 10 Rh (8 at 3.35 and 2 at 3.36 Å) and 1 Ca at 3.57 Å", "Rh1": "4 Ge at 2.42 Å, 4 Rh at 2.83 Å and 4 Ca at 3.36 Å", "Rh2": "4 Ge at 2.50 Å, 4 Rh (2 at 2.83 and 2 at 2.85 Å) and 4 Ca at 3.35 Å", "Rh3": "4 Ge at 2.41 Å, 2 Rh at 2.85 Å and 4 Ca at 3.35 Å", "Ge": "5 Rh (2 at 2.41, 1 at 2.42 and 2 at 2.50 Å), 4 Ge (1 at 3.12, 2 at 3.35 and 1 at 3.70 Å) and 4 Ca (2 at 3.25, 1 at 3.33 and 1 at 3.85 Å)"}, "lowest_mixture_of_other_formulas": [{"formula": "CaRh3Ge2", "space_group": "Imma", "share_of_atoms": 0.545, "formation_energy_eV_per_atom": -0.77, "structure_is_from": "our own calculations"}, {"formula": "CaRh2Ge2", "space_group": "I4/mmm", "share_of_atoms": 0.455, "formation_energy_eV_per_atom": -0.867, "structure_is_from": "the Materials Project"}], "energy_above_that_mixture_meV_per_atom": 64}, "notes_on_the_results": {"notes": ["No lower state came from starting with parallel spins."]}, "run_times": {"relaxation_and_ground_state": ["The learned potential PET-MAD, first guess at the structure, which DFT may not use (11 atoms): 11 s on 4 vCPUs (AMD EPYC).", "r²SCAN single point, 5 runs (11 atoms): from 13 s (48 k-points, spin-polarised) to 32 s (448 k-points) on 4 vCPUs, summing to 1.8 min.", "r²SCAN relaxation, 2 runs (11 atoms): 10 s (192 k-points, 5 steps) and 18 s (448 k-points, 4 steps) on 16 vCPUs (AMD EPYC).", "r²SCAN single point with band energies (11 atoms, 245 k-points, bands at 188 k-points): 15 s on 16 vCPUs (AMD EPYC).", "Together these used 19 vCPU-minutes."]}}